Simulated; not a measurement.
{"conductor": "PtAl (B20)", "space_group": "P2_13 (198)", "shape": "a free-standing (100) film with both faces ending in Al and Pt that, as cut, lies 0.92 Å above the next layer, of Al and Pt", "atoms_in_the_bare_cut's_repeat": "Al6Pt6", "cover_on_the_upper_face": "O", "nominal_thickness_nm_at_r²SCAN's_lattice": 0.73, "series": ["The (100) films of PtAl (B20) with both faces ending in Al and Pt that, as cut, lies 0.92 Å above the next layer, of Al and Pt, with O on the upper face", "Covers on the 0.73 nm (100) film of PtAl (B20) with both faces ending in Al and Pt that, as cut, lies 0.92 Å above the next layer, of Al and Pt"], "about": "The ballistic conductance counts the channels that are open along the current, with the atoms at rest. It's the most that this perfect periodic structure could pass, with ideal contacts, and isn't a resistivity: a real line conducts far less once it's longer than a mean free path, and roughness can scatter its surface's states most.", "method": "Plane-wave PAW DFT in VASP, in r²SCAN, PBEsol, RPBE and PBEsol+SOC, at 450 eV, with the datasets O, Al and Pt, about 13 Å of vacuum and no dipole correction. The structure is r²SCAN's, and in PBEsol and RPBE it's scaled evenly to that method's own bulk volume, without being relaxed again. PBEsol+SOC adds spin–orbit coupling to PBEsol's converged potential, without further self-consistency. The self-consistent run, which gives the work function, has a Gaussian smearing of 0.06 eV, and k-points that span 60 Å or more. In its fixed potential we took the bands and their slopes at 288 k-points in r²SCAN. Our own script then continued each level linearly across its cell of that mesh, found the chemical potential at 300 K, and averaged the number of open channels over the electrons' energies. The bulk's values are calculated likewise, along the same direction. The nominal thickness is that of a layer that holds the conductor's atoms at the bulk's mean volume for an atom. The adsorption energy is over the bare film and half of a molecule of O2, at 0 K and with no zero-point energy, so a negative one binds. 1 fΩ m² is 10⁻¹⁵ Ω m², and one quantum is 77.5 µS.", "structure_found_by": "It's a flat cut through the crystal. It keeps r²SCAN's bulk lattice along its plane, in the shortest repeat. PBEsol relaxed all its atoms, both as cut and from a shaken start with no symmetry. The shaken one ended no lower, to within 5 meV, so r²SCAN then relaxed the other. Longer repeats and other packings weren't searched, so it needn't be the lowest form, and a real film might reconstruct or break up. One O atom in each repeat was then set on the upper face at 6 places in turn, and the whole film was shaken and relaxed in PBEsol. Those ended up to 0.11 eV apart, and r²SCAN relaxed the lowest, in any symmetry that it nearly had and that cost it no energy. It did the same for the next that was over 0.02 eV higher, and this is the lower of the two. Other coverages, other orders and starts beneath the face weren't tried. The cover has one atom in each repeat of the bare film, or 4.2 per nm². It's perfectly ordered, so it changes the bands but scatters nothing. Its atoms lie 4.9 Å apart, in rows that are 4.9 Å apart and run at 0° to [010] and 90° to [001]. r²SCAN's relaxation has 0.1 eV of smearing, and k-points that span 40 Å or more. With those it also tried a start with parallel moments and one with mixed signs. No moment of 0.1 μB stayed that lowers the cell by 3 meV, so the final runs start with no spin.", "tests": "Our sums gave free electrons' exact conductance within 1% in one, two and three dimensions, but they can miscount at a node or a small gap, usually upwards, unless the mesh there is very fine. Several metals' bulk conductances are within about 1% of those that a second code, our DFT code, gave by another method, and CoSi's and CuAl2's within 3%. A finer mesh moved most tested bulks' by at most about 1%. In seven films, of Cu, Ru, Mo, NiAl, MoP, CoSi and NbAs, a cutoff of 600 eV, 5 Å more vacuum, denser k-points or a finer mesh for the bands moved r²SCAN's conductance by at most 1.1%, its excess energy by 0.4% and its work function by 0.03 eV (0.7%). ", "lab_check": "The conductance hasn't been checked against measurements. The work functions missed our check, on 24 clean faces of ten elements, in films of 1.5 nm or more, against Derry, Kern and Worth's recommended values (as arXiv:1902.07811 quotes them). On average r²SCAN's were 0.28 eV (5.9%) off, PBEsol's 0.20 eV (4.2%) and RPBE's 0.41 eV (8.7%), mostly too low, where our mark was 5%. Their changes between faces were 38 to 43% off, against a mark of 35%, though about 89% had the right sign.", "results": {"r²SCAN": {"ballistic_conductance_along": {"[010]": {"in_quanta_of_2e2_over_h_per_nm_of_width": 2.83, "per_area_of_the_cross_section_per_fOhm_m2": 0.3, "the_bulk's_per_fOhm_m2": 0.202, "over_the_bulk's": 1.48, "over_the_bare_film's": 0.645, "quanta_with_the_chemical_potential_shifted_by_eV": {"-0.2": 3.13, "-0.1": 2.79, "+0.1": 2.38, "+0.2": 1.88}, "conductivity_over_the_bulk's_if_all_states_had_one_lifetime": 0.822}, "[001]": {"in_quanta_of_2e2_over_h_per_nm_of_width": 3.21, "per_area_of_the_cross_section_per_fOhm_m2": 0.34, "the_bulk's_per_fOhm_m2": 0.202, "over_the_bulk's": 1.68, "over_the_bare_film's": 0.718, "quanta_with_the_chemical_potential_shifted_by_eV": {"-0.2": 2.95, "-0.1": 2.97, "+0.1": 2.67, "+0.2": 1.75}, "conductivity_over_the_bulk's_if_all_states_had_one_lifetime": 1.08}}, "density_of_states_at_the_chemical_potential_per_eV_and_atom_of_the_conductor": 0.349, "the_bulk's_density_of_states": 0.136, "mean_of_the_two_faces'_work_functions_eV": 4.93, "adsorption_energy_eV_per_atom": -2.82}, "PBEsol": {"lengths_scaled_by": 0.9981, "ballistic_conductance_along": {"[010]": {"in_quanta_of_2e2_over_h_per_nm_of_width": 2.87, "per_area_of_the_cross_section_per_fOhm_m2": 0.305, "the_bulk's_per_fOhm_m2": 0.209, "over_the_bulk's": 1.46, "over_the_bare_film's": 0.636, "quanta_with_the_chemical_potential_shifted_by_eV": {"-0.2": 3.39, "-0.1": 3.0, "+0.1": 2.36, "+0.2": 1.97}, "conductivity_over_the_bulk's_if_all_states_had_one_lifetime": 0.81}, "[001]": {"in_quanta_of_2e2_over_h_per_nm_of_width": 3.22, "per_area_of_the_cross_section_per_fOhm_m2": 0.341, "the_bulk's_per_fOhm_m2": 0.209, "over_the_bulk's": 1.64, "over_the_bare_film's": 0.699, "quanta_with_the_chemical_potential_shifted_by_eV": {"-0.2": 3.1, "-0.1": 3.07, "+0.1": 2.58, "+0.2": 1.85}, "conductivity_over_the_bulk's_if_all_states_had_one_lifetime": 1.04}}, "density_of_states_at_the_chemical_potential_per_eV_and_atom_of_the_conductor": 0.373, "the_bulk's_density_of_states": 0.149, "mean_of_the_two_faces'_work_functions_eV": 4.96, "adsorption_energy_eV_per_atom": -2.74}, "RPBE": {"lengths_scaled_by": 1.0133, "ballistic_conductance_along": {"[010]": {"in_quanta_of_2e2_over_h_per_nm_of_width": 3.0, "per_area_of_the_cross_section_per_fOhm_m2": 0.313, "the_bulk's_per_fOhm_m2": 0.232, "over_the_bulk's": 1.35, "over_the_bare_film's": 0.64, "quanta_with_the_chemical_potential_shifted_by_eV": {"-0.2": 3.42, "-0.1": 3.16, "+0.1": 2.36, "+0.2": 1.88}, "conductivity_over_the_bulk's_if_all_states_had_one_lifetime": 0.787}, "[001]": {"in_quanta_of_2e2_over_h_per_nm_of_width": 3.25, "per_area_of_the_cross_section_per_fOhm_m2": 0.339, "the_bulk's_per_fOhm_m2": 0.232, "over_the_bulk's": 1.46, "over_the_bare_film's": 0.708, "quanta_with_the_chemical_potential_shifted_by_eV": {"-0.2": 3.11, "-0.1": 3.15, "+0.1": 2.57, "+0.2": 1.78}, "conductivity_over_the_bulk's_if_all_states_had_one_lifetime": 0.978}}, "density_of_states_at_the_chemical_potential_per_eV_and_atom_of_the_conductor": 0.386, "the_bulk's_density_of_states": 0.185, "mean_of_the_two_faces'_work_functions_eV": 4.77, "adsorption_energy_eV_per_atom": -2.39}, "PBEsol+SOC": {"lengths_scaled_by": 0.9981, "ballistic_conductance_along": {"[010]": {"in_quanta_of_2e2_over_h_per_nm_of_width": 2.66, "per_area_of_the_cross_section_per_fOhm_m2": 0.282, "the_bulk's_per_fOhm_m2": 0.198, "over_the_bulk's": 1.43, "over_the_bare_film's": 0.648, "quanta_with_the_chemical_potential_shifted_by_eV": {"-0.2": 3.12, "-0.1": 2.76, "+0.1": 2.33, "+0.2": 2.14}, "conductivity_over_the_bulk's_if_all_states_had_one_lifetime": 0.781}, "[001]": {"in_quanta_of_2e2_over_h_per_nm_of_width": 3.04, "per_area_of_the_cross_section_per_fOhm_m2": 0.323, "the_bulk's_per_fOhm_m2": 0.198, "over_the_bulk's": 1.63, "over_the_bare_film's": 0.722, "quanta_with_the_chemical_potential_shifted_by_eV": {"-0.2": 2.97, "-0.1": 2.92, "+0.1": 2.46, "+0.2": 1.86}, "conductivity_over_the_bulk's_if_all_states_had_one_lifetime": 1.06}}, "density_of_states_at_the_chemical_potential_per_eV_and_atom_of_the_conductor": 0.4, "the_bulk's_density_of_states": 0.167}}, "agreement_on_the_conductance_per_area": {"[010]": {"range_across_methods_as_percent_of_their_mean": 10, "it_is": "above the bulk's in every method"}, "[001]": {"range_across_methods_as_percent_of_their_mean": 6, "it_is": "above the bulk's in every method"}}, "inside_the_film": {"about": "In r²SCAN. The shares of the conductance along [010] weigh each state by its projections on the atoms' spheres, which favour d orbitals.", "layers": 6, "spacings_of_the_top_layers_in_the_bulk_and_here_A": [[0.923, 0.783], [1.516, 1.664], [0.923, 0.856]], "the_cover": {"atoms_per_nm2": 4.2, "height_over_the_conductor's_highest_atom_A": 0.78, "bonds_within_1.25_times_its_shortest_A": {"Al": [1.78, 1.84], "Pt": [2.13]}, "percent_of_the_conductance": 4.0}, "percent_of_the_conductance_by_layer_from_the_top": [["AlPt", 15.6], ["AlPt", 15.7], ["AlPt", 15.5], ["AlPt", 16.1], ["AlPt", 16.2], ["AlPt", 17.0]]}, "structure_in_r²SCAN": {"repeat_A": [[4.8774, 0.0, 0.0], [0.0, 4.8774, 0.0]], "currents'_directions": {"[010]": [1.0, 0.0, 0.0], "[001]": [0.0, 1.0, 0.0]}, "atoms_A": [["Pt", 6.736, 4.169, 7.652], ["Al", 5.853, 6.665, 7.615], ["Al", 4.317, 4.144, 8.293], ["Pt", 8.289, 6.567, 8.432], ["Pt", 5.77, 5.724, 9.989], ["Al", 6.776, 8.106, 9.961], ["Al", 8.238, 5.646, 10.854], ["Pt", 4.35, 8.076, 10.807], ["Pt", 6.669, 4.178, 12.29], ["Al", 5.785, 6.604, 12.7], ["Al", 4.25, 3.979, 13.262], ["Pt", 8.141, 6.202, 13.295], ["O", -0.023, 2.512, 14.074]]}, "run_times": ["r²SCAN relaxation of a bulk crystal, in VASP, 2 runs (8 atoms): 48 to 188 s each on 16 vCPUs (AMD EPYC).", "r²SCAN bands of a bulk crystal, in VASP (8 atoms): 1,477 s on 32 vCPUs (AMD EPYC).", "PBEsol relaxation of a bulk crystal, in VASP, 2 runs (8 atoms): 23 to 57 s each on 16 vCPUs (AMD EPYC, Intel Xeon).", "PBEsol bands of a bulk crystal, in VASP (8 atoms): 867 s on 32 vCPUs (Intel Xeon).", "RPBE relaxation of a bulk crystal, in VASP, 2 runs (8 atoms): 16 to 48 s each on 16 vCPUs (Intel Xeon).", "RPBE bands of a bulk crystal, in VASP (8 atoms): 452 s on 32 vCPUs (AMD EPYC).", "PBEsol bands with spin–orbit coupling of a bulk crystal, in VASP (8 atoms): 1,218 s on 32 vCPUs (Intel Xeon).", "PBEsol relaxation of a film, in VASP, 10 runs (12 to 13 atoms): 158 to 1,498 s each on 16 vCPUs (AMD EPYC, Intel Xeon).", "r²SCAN relaxation of a film, in VASP, 3 runs (12 to 13 atoms): 911 to 2,366 s each on 16 vCPUs (AMD EPYC).", "r²SCAN single point of a film, in VASP, 7 runs (12 to 13 atoms): 246 to 2,214 s each on 16 vCPUs (AMD EPYC, Intel Xeon).", "r²SCAN bands of a film, in VASP, 2 runs (12 to 13 atoms): 837 to 4,027 s each on 16 vCPUs (AMD EPYC).", "r²SCAN single point of a bulk crystal, in VASP (8 atoms): 227 s on 16 vCPUs (AMD EPYC).", "PBEsol bands of a film, in VASP, 2 runs (12 to 13 atoms): 658 to 2,022 s each on 16 vCPUs (AMD EPYC).", "PBEsol single point of a bulk crystal, in VASP (8 atoms): 63 s on 16 vCPUs (Intel Xeon).", "RPBE bands of a film, in VASP, 2 runs (12 to 13 atoms): 471 to 1,336 s each on 16 vCPUs (AMD EPYC).", "RPBE single point of a bulk crystal, in VASP (8 atoms): 135 s on 16 vCPUs (Intel Xeon).", "PBEsol bands with spin–orbit coupling of a film, in VASP, 2 runs (12 to 13 atoms): 2,704 to 4,509 s each on 16 vCPUs (Intel Xeon).", "PBEsol relaxation of a film, in VASP, which ended unfinished, 4 runs (13 atoms): 1,504 to 2,787 s each on 16 vCPUs (AMD EPYC).", "r²SCAN relaxation of a molecule, in VASP, 2 runs (2 atoms): 24 to 63 s each on 16 vCPUs (AMD EPYC).", "r²SCAN single point of a molecule, in VASP (2 atoms): 34 s on 16 vCPUs (AMD EPYC).", "PBEsol single point of a film, in VASP (12 atoms): 157 s on 16 vCPUs (AMD EPYC).", "PBEsol relaxation of a molecule, in VASP, 2 runs (2 atoms): 14 to 30 s each on 16 vCPUs (AMD EPYC).", "PBEsol single point of a molecule, in VASP (2 atoms): 14 s on 16 vCPUs (AMD EPYC).", "RPBE single point of a film, in VASP (12 atoms): 211 s on 16 vCPUs (Intel Xeon).", "RPBE relaxation of a molecule, in VASP, 2 runs (2 atoms): 17 to 28 s each on 16 vCPUs (AMD EPYC).", "RPBE single point of a molecule, in VASP (2 atoms): 13 s on 16 vCPUs (AMD EPYC)."]}